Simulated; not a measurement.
{"formula": "Ti3Zn2", "space_group": "I4/mmm", "property": "plasma frequency and Fermi velocity", "method": {"name": "r²SCAN", "program": "The DFT code and BoltzTraP2 26.3.1", "known_error": "In our tests on 28 metals, its plasma frequencies missed the measured ones by 13% in the median and were mostly too high, most of all in the magnets Fe and FeSn, at 1.7 and 2.6 times the measured."}, "notes": ["BoltzTraP2 interpolated the bands from 641 irreducible k-points. The sums over the Fermi surface are at 300 K, without spin–orbit coupling. The plasma frequency is Drude's, unscreened. All electrons are taken to have one mean free path λ, which isn't calculated. Correlations that make electrons heavier are left out.", "These are the figures of the magnetic order that is given, and can change much with that order.", "The remaining notes are on the crystal's structure and ground state.", "r²SCAN can give a metal moments that are too large, or that the real one lacks, and can choose the wrong order."], "caution": "The crystal's structure or ground state is in some doubt; see the notes after the results.", "values": {"plasma_frequency_eV": 3.67, "rms_fermi_velocity_1e5_m_per_s": 3.19, "resistivity_times_mean_free_path_1e-16_ohm_m2": 13.1, "lowest_plasma_frequency_eV": 2.29, "highest_plasma_frequency_eV": 4.2, "resistivity_times_mean_free_path_along_best_axis_1e-16_ohm_m2": 9.89, "resistivity_times_mean_free_path_along_worst_axis_1e-16_ohm_m2": 36.6, "spin_polarisation_of_current_percent": -4}, "structure": {"cell": {"a": 2.869, "c": 19.162}, "sites": [["Ti", "2a", 0, 0, 0], ["Ti", "4e", 0, 0, 0.1984], ["Zn", "4e", 0, 0, 0.4019]], "relaxed_in": "r²SCAN", "starting_structure": "a calculated one from the Open Quantum Materials Database"}, "ground_state": {"method": "r²SCAN", "program": "dft", "energy_above_hull_meV_per_atom": 3, "magnetic_order": "ferromagnetic", "kind_of_order_is_decided_in_this_method": false}, "notes_on_the_results": {"notes": ["The plasma frequency is 4.20 eV in the ab plane and 2.29 along c, with a root mean square of 3.67.", "The resistivity times λ is 9.89 × 10⁻¹⁶ Ω m² in the ab plane and 36.6 along c, with a harmonic mean of 13.1.", "The mean plasma frequency is 2.55 eV for the majority spin and 2.65 eV for the minority spin, which add in squares. In these sums the two spins have 0.35 and 0.45 states per eV and atom, with root-mean-square velocities of 3.36 and 3.05 × 10⁵ m/s. With one relaxation time, the current's spin polarisation is 4%, in favour of the minority spin.", "The remaining notes are on the crystal's structure and ground state.", "The magnetic order is undecided, since the lowest states are too close to rank with confidence."]}, "run_times": {"this_property": ["r²SCAN single point with band energies (5 atoms, 1,600 k-points, bands at 106 k-points, spin-polarised): 17 s on 4 vCPUs (AMD EPYC).", "r²SCAN single point with band energies, 4 runs (5 atoms, 1,600 k-points, spin-polarised): from 13 s (bands at 245 k-points) to 18 s (bands at 320 k-points) on 16 vCPUs (AMD EPYC), summing to 64 s.", "BoltzTraP2, band interpolation and Boltzmann transport, 3 runs (5 atoms, 9 bands): from 9 s (106 irreducible k-points) to 10 s (641 irreducible k-points) on 4 vCPUs (AMD EPYC), summing to 29 s.", "Together these used 20 vCPU-minutes."]}}